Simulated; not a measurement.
{"formula": "PbS2", "space_group": "Pnnm", "property": "lattice thermal conductivity", "of": {"temperature_K": 300}, "method": {"name": "harmonic phonons by finite displacements in r²SCAN+rVV10", "program": "Our DFT code for the forces and phonopy 4.13 for the interpolation, with our own scripts for the force constants and sums", "known_error": "In our tests of r²SCAN, 11 of 136 crystals with a measured structure had an imaginary mode, and in 7 crystals whose lowest mode was at 20i to 73i cm⁻¹, VASP's lay within 9 cm⁻¹ of it."}, "notes": ["The vibrations are calculated without spin–orbit coupling, which can shift them with such heavy atoms.", "The remaining notes are on the crystal's structure and ground state.", "With spin–orbit coupling a gap in r²SCAN+rVV10 is usually too narrow, so it needn't be nearer the real one than the gap without."], "caution": "Some of these results are doubtful; see the notes after them.", "values": {"conductivity_W_per_m_K": null}, "structure": {"cell": {"a": 5.369, "b": 7.07, "c": 4.348}, "sites": [["Pb", "2a", 0, 0, 0], ["S", "4g", 0.1446, 0.4023, 0]], "relaxed_in": "r²SCAN+rVV10", "starting_structure": "a calculated one from the Open Quantum Materials Database"}, "ground_state": {"method": "r²SCAN+rVV10", "program": "our DFT code", "energy_above_hull_meV_per_atom": 109, "magnetic_order": "none"}, "notes_on_the_results": {"notes": ["No conductivity was calculated, since the Boltzmann equation needs every phonon to be real.", "There are imaginary modes at 8 of the 10 wavevectors that were calculated. The lowest calculated mode is 69i cm⁻¹ at Γ. It has 96% of its kinetic energy on S, and moves the atoms mostly along b. S moves furthest. So the crystal would distort at 0 K, unless zero-point motion prevents it. Heat can make such a structure stable, which harmonic phonons can't show.", "The remaining notes are on the crystal's structure and ground state.", "Another structure of this formula, one from the Materials Project in space group I4/mcm, lies 82 meV per atom below the crystal.", "Spin–orbit coupling narrows the gap in r²SCAN+rVV10 little, if at all. In our tests on such compounds of Pb, Bi or Po, that gap was typically 20 to 30% narrower than HSE06's, which may itself be too wide."]}, "run_times": {"this_property": ["Our DFT code, r²SCAN+rVV10 single point (6 atoms, 384 k-points): 23 s on 4 vCPUs (Intel Xeon).", "Our DFT code, r²SCAN+rVV10 single point, 40 runs: from 10 s (6 atoms, 384 k-points) to 83 s (24 atoms, 96 k-points) on 16 vCPUs (Intel Xeon), summing to 20 min.", "Our DFT code, r²SCAN DFPT permittivity and Born charges with their ground state (6 atoms, 120 k-points, 560-point k-mesh for the density and further k-points of its own for the field's response): 60 s on 16 vCPUs (Intel Xeon).", "phonopy, phonon spectrum and thermal properties from given force constants (6 atoms): 2 s on 4 vCPUs (Intel Xeon).", "phonopy, phonon density of states from given force constants (6 atoms): 1 s on 4 vCPUs (Intel Xeon).", "Together these used 5.8 vCPU-hours."]}}